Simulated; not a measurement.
{"material": "monolayer GaTe on ZrSiTe", "family": "contacts to monolayer semiconductors", "design": {"channel": "GaTe", "contact": "ZrSiTe", "face": null}, "system": "monolayer GaTe on ZrSiTe", "channel": "GaTe", "contact": "ZrSiTe", "contact_structure": "ZrSiS type", "contact_face": "(001)", "method": "One unstrained sheet on a slab of the contact, relaxed in r²SCAN+rVV10 by our DFT code, with 0.1 eV of Gaussian smearing, from a structure that the learned potential PET-MAD had chosen and relaxed. The free sheet's HSE06 band edges, with spin–orbit shifts from r²SCAN in VASP, are placed by the electrostatic potential at the sheet's innermost atoms. The values are the cells' weighted mean.", "check_against_measurements": {"summary": "Against published spectra of 18 monolayers on clean conductors (such as those of Bruix et al.), hole barriers were 0.20 eV off (root mean square, and 0.64 at worst), and the change from one channel to another 0.13 eV off, while three monolayer transistors' electron barriers (Xing et al. and Liu et al.) were 0.16 to 0.63 eV under the calculated ones. The change from one contact to another is much less sure: in those spectra it was 0.23 eV off, no better than predicting no change (0.20), and in devices, mostly of thicker flakes that were calculated as one sheet, it was 0.34 eV off against 0.42, a gain that rests on one laboratory's series, with only 5 of 14 large calculated changes measured at half their size or more. One more measured contact gave no result, as its relaxation didn't settle. A later comparison, with one spectrum each of MoSSe, WSSe, PtTe₂, phosphorene, arsenene and PbI₂ (such as that of Sakano et al.), was worse: their hole barriers were 0.38 eV off (0.73 for phosphorene), and a change of channel 0.41 eV, against 0.73 for predicting none. Beyond those, only the dichalcogenides of Mo and W, PtSe₂, InSe and GaSe were compared. The other properties, the metallic compounds and most of the other contacts weren't.", "properties": {"electron barrier": {"bar": "missed, with an error of 0.23 eV in a change of contact in spectra, against 0.20 for predicting no change, though it met the bar in devices and, over all the spectra, for a change of channel", "least_change_taken_as_resolved": "0.45 eV"}, "hole barrier": {"bar": "missed, with an error of 0.23 eV in a change of contact in spectra, against 0.20 for predicting no change, though it met the bar in devices and, over all the spectra, for a change of channel", "least_change_taken_as_resolved": "0.45 eV"}}, "failed": {"a barrier's change between two contacts, against spectra": "an error in a change of 0.23 eV, against a bar of 0.40 and 0.20 for predicting no change, though it beat that against devices"}}, "limits": "This is an ideal, clean and static contact to an undoped sheet, unlike a metal that is evaporated straight onto one. The free sheet's edges are moved rigidly, which leaves out the contact's screening of the gap and the mixing of their states. Barriers read from transistors can be far lower. Only pure Fe, Co and Ni have spin, and no charge density wave is looked for, though a contact's free top layer can relax into one. The sheet can shift one thin slab's work function by up to about 0.3 eV.", "definitions": "The electron barrier is the sheet's conduction edge less the Fermi level, and the hole barrier the Fermi level less its valence edge. The spacing is between the two facing planes of atoms. The work of separation parts the two without letting either relax.", "free_sheet": {"structure": "GaSe type", "lattice_A": [4.064, 4.064], "ionisation_energy_eV": 5.626, "electron_affinity_eV": 3.504}, "values": {"electron_barrier_eV": 1.315, "hole_barrier_eV": 0.808, "work_function_of_slab_underside_eV": 4.884, "vacuum_level_change_on_adding_sheet_eV": -0.064, "rigid_work_of_separation_J_per_m2": 0.242, "spacing_between_outer_planes_A": 3.73}, "cells": [{"contact_thickness": "1 layer", "contact_strains": [0.0266, -0.0343], "area_A2": 228.84, "weight": 1, "values": {"electron_barrier_eV": 1.315, "hole_barrier_eV": 0.808, "work_function_of_slab_underside_eV": 4.884, "vacuum_level_change_on_adding_sheet_eV": -0.064, "rigid_work_of_separation_J_per_m2": 0.242, "spacing_between_outer_planes_A": 3.73}, "largest_force_eV_per_A": 0.006, "structure_from_learned_potential": {"cell_A": [[8.128, 0.0, 0.0], [-0.0, 28.155, 0.0], [0.0, 0.0, 29.91]], "symbols": ["Ga", "Ga", "Te", "Te", "Ga", "Ga", "Te", "Te", "Ga", "Ga", "Te", "Te", "Ga", "Ga", "Te", "Te", "Ga", "Ga", "Te", "Te", "Ga", "Ga", "Te", "Te", "Ga", "Ga", "Te", "Te", "Ga", "Ga", "Te", "Te", "Ga", "Ga", "Te", "Te", "Ga", "Ga", "Te", "Te", "Ga", "Ga", "Te", "Te", "Ga", "Ga", "Te", "Te", "Ga", "Ga", "Te", "Te", "Ga", "Ga", "Te", "Te", "Ga", "Ga", "Te", "Te", "Ga", "Ga", "Te", "Te", "Te", "Te", "Te", "Te", "Te", "Te", "Te", "Te", "Te", "Te", "Te", "Te", "Te", "Te", "Te", "Te", "Te", "Zr", "Zr", "Zr", "Zr", "Zr", "Zr", "Zr", "Zr", "Zr", "Zr", "Zr", "Zr", "Zr", "Zr", "Zr", "Zr", "Zr", "Si", "Si", "Si", "Si", "Si", "Si", "Si", "Si", "Si", "Si", "Si", "Si", "Si", "Si", "Si", "Si", "Si", "Si", "Si", "Si", "Si", "Si", "Si", "Si", "Si", "Si", "Si", "Si", "Si", "Si", "Si", "Si", "Si", "Si", "Zr", "Zr", "Zr", "Zr", "Zr", "Zr", "Zr", "Zr", "Zr", "Zr", "Zr", "Zr", "Zr", "Zr", "Zr", "Zr", "Zr", "Te", "Te", "Te", "Te", "Te", "Te", "Te", "Te", "Te", "Te", "Te", "Te", "Te", "Te", "Te", "Te", "Te"], "positions_A": [[6.695, 0.08, 21.637], [6.703, 0.072, 19.216], [6.657, 2.448, 22.876], [6.653, 2.392, 17.924], [10.743, 0.091, 21.633], [10.746, 0.089, 19.21], [10.712, 2.456, 22.878], [10.703, 2.415, 17.917], [8.678, 3.62, 21.586], [8.67, 3.604, 19.162], [8.662, 5.989, 22.813], [8.646, 5.911, 17.826], [6.636, 7.14, 21.5], [6.625, 7.116, 19.074], [6.647, 9.501, 22.738], [6.629, 9.429, 17.744], [12.745, 3.604, 21.59], [12.74, 3.58, 19.168], [12.732, 5.986, 22.795], [12.717, 5.898, 17.863], [10.689, 7.129, 21.505], [10.674, 7.101, 19.081], [10.708, 9.504, 22.714], [10.697, 9.434, 17.789], [8.669, 10.653, 21.427], [8.652, 10.636, 18.999], [8.71, 13.002, 22.686], [8.709, 12.99, 17.735], [6.677, 14.171, 21.415], [6.675, 14.17, 18.986], [6.713, 16.496, 22.719], [6.723, 16.54, 17.748], [12.752, 10.654, 21.435], [12.745, 10.635, 19.009], [12.778, 12.999, 22.7], [12.778, 12.972, 17.72], [10.753, 14.164, 21.418], [10.756, 14.158, 18.991], [10.781, 16.492, 22.718], [10.799, 16.525, 17.758], [8.751, 17.675, 21.46], [8.762, 17.683, 19.034], [8.765, 19.998, 22.777], [8.797, 20.067, 17.842], [6.728, 21.19, 21.532], [6.742, 21.204, 19.106], [6.723, 23.518, 22.849], [6.746, 23.59, 17.923], [12.814, 17.685, 21.461], [12.826, 17.7, 19.033], [12.831, 19.996, 22.797], [12.845, 20.07, 17.803], [10.806, 21.198, 21.546], [10.828, 21.219, 19.12], [10.791, 23.516, 22.879], [10.807, 23.576, 17.882], [8.766, 24.714, 21.618], [8.785, 24.722, 19.196], [8.727, 27.055, 22.91], [8.736, 27.061, 17.938], [12.808, 24.716, 21.611], [12.818, 24.727, 19.187], [12.785, 27.062, 22.895], [12.793, 27.085, 17.955], [6.702, 3.326, 14.052], [3.362, 1.644, 14.06], [-0.002, 0.01, 14.075], [5.279, 6.635, 14.049], [1.932, 4.963, 14.08], [7.178, 11.594, 14.082], [3.844, 9.94, 14.058], [0.492, 8.282, 14.085], [5.738, 14.901, 14.074], [2.399, 13.247, 14.071], [7.633, 19.869, 14.058], [4.298, 18.207, 14.079], [0.948, 16.559, 14.071], [6.205, 23.176, 14.04], [2.861, 21.521, 14.09], [4.783, 26.484, 14.044], [1.426, 24.842, 14.088], [4.311, 4.139, 12.661], [0.967, 2.484, 12.667], [5.745, 0.826, 12.659], [2.877, 7.45, 12.667], [7.67, 5.8, 12.664], [4.79, 12.419, 12.663], [1.441, 10.763, 12.67], [6.233, 9.111, 12.661], [3.347, 15.728, 12.667], [0.003, 14.074, 12.669], [5.246, 20.693, 12.662], [1.91, 19.041, 12.671], [6.688, 17.384, 12.664], [3.812, 24.004, 12.664], [0.48, 22.354, 12.668], [2.388, 27.32, 12.667], [7.177, 25.669, 12.662], [5.022, 2.481, 10.529], [1.674, 0.825, 10.532], [6.454, 27.324, 10.529], [3.589, 5.794, 10.53], [0.243, 4.138, 10.531], [5.501, 10.763, 10.529], [2.154, 9.106, 10.532], [6.937, 7.45, 10.529], [4.064, 14.075, 10.531], [0.718, 12.418, 10.533], [5.972, 19.042, 10.53], [2.626, 17.387, 10.533], [7.409, 15.73, 10.531], [4.537, 22.354, 10.53], [1.192, 20.698, 10.533], [3.104, 25.667, 10.531], [7.886, 24.011, 10.531], [5.983, 4.974, 10.547], [2.634, 3.314, 10.547], [7.416, 1.66, 10.547], [4.548, 8.285, 10.548], [1.203, 6.629, 10.547], [6.458, 13.252, 10.548], [3.112, 11.595, 10.548], [7.896, 9.942, 10.547], [5.019, 16.562, 10.548], [1.674, 14.907, 10.549], [6.93, 21.53, 10.548], [3.582, 19.872, 10.548], [0.238, 18.219, 10.549], [5.497, 24.842, 10.548], [2.148, 23.186, 10.547], [4.065, 28.155, 10.548], [0.718, 26.501, 10.547], [6.693, 3.312, 8.416], [3.347, 1.656, 8.416], [0.0, 0.0, 8.416], [5.259, 6.625, 8.416], [1.912, 4.969, 8.416], [7.172, 11.593, 8.416], [3.825, 9.937, 8.416], [0.478, 8.281, 8.416], [5.737, 14.906, 8.416], [2.39, 13.25, 8.416], [7.65, 19.874, 8.416], [4.303, 18.218, 8.416], [0.956, 16.562, 8.416], [6.215, 23.187, 8.416], [2.869, 21.53, 8.416], [4.781, 26.499, 8.416], [1.434, 24.843, 8.416], [4.303, 4.14, 7.0], [0.956, 2.484, 7.0], [5.737, 0.828, 7.0], [2.869, 7.453, 7.0], [7.65, 5.797, 7.0], [4.781, 12.421, 7.0], [1.434, 10.765, 7.0], [6.215, 9.109, 7.0], [3.347, 15.734, 7.0], [0.0, 14.078, 7.0], [5.259, 20.702, 7.0], [1.912, 19.046, 7.0], [6.693, 17.39, 7.0], [3.825, 24.015, 7.0], [0.478, 22.358, 7.0], [2.39, 27.327, 7.0], [7.172, 25.671, 7.0]]}, "structure_after_dft": {"cell_A": [[8.128, 0.0, 0.0], [-0.0, 28.155, 0.0], [0.0, 0.0, 29.91]], "symbols": ["Ga", "Ga", "Te", "Te", "Ga", "Ga", "Te", "Te", "Ga", "Ga", "Te", "Te", "Ga", "Ga", "Te", "Te", "Ga", "Ga", "Te", "Te", "Ga", "Ga", "Te", "Te", "Ga", "Ga", "Te", "Te", "Ga", "Ga", "Te", "Te", "Ga", "Ga", "Te", "Te", "Ga", "Ga", "Te", "Te", "Ga", "Ga", "Te", "Te", "Ga", "Ga", "Te", "Te", "Ga", "Ga", "Te", "Te", "Ga", "Ga", "Te", "Te", "Ga", "Ga", "Te", "Te", "Ga", "Ga", "Te", "Te", "Te", "Te", "Te", "Te", "Te", "Te", "Te", "Te", "Te", "Te", "Te", "Te", "Te", "Te", "Te", "Te", "Te", "Zr", "Zr", "Zr", "Zr", "Zr", "Zr", "Zr", "Zr", "Zr", "Zr", "Zr", "Zr", "Zr", "Zr", "Zr", "Zr", "Zr", "Si", "Si", "Si", "Si", "Si", "Si", "Si", "Si", "Si", "Si", "Si", "Si", "Si", "Si", "Si", "Si", "Si", "Si", "Si", "Si", "Si", "Si", "Si", "Si", "Si", "Si", "Si", "Si", "Si", "Si", "Si", "Si", "Si", "Si", "Zr", "Zr", "Zr", "Zr", "Zr", "Zr", "Zr", "Zr", "Zr", "Zr", "Zr", "Zr", "Zr", "Zr", "Zr", "Zr", "Zr", "Te", "Te", "Te", "Te", "Te", "Te", "Te", "Te", "Te", "Te", "Te", "Te", "Te", "Te", "Te", "Te", "Te"], "positions_A": [[6.696, 0.075, 21.638], [6.703, 0.07, 19.216], [6.664, 2.446, 22.861], [6.654, 2.385, 17.921], [10.74, 0.09, 21.632], [10.738, 0.093, 19.207], [10.716, 2.457, 22.859], [10.704, 2.417, 17.914], [8.682, 3.618, 21.578], [8.672, 3.605, 19.151], [8.668, 5.994, 22.778], [8.647, 5.905, 17.805], [6.643, 7.137, 21.473], [6.629, 7.116, 19.044], [6.648, 9.504, 22.684], [6.63, 9.421, 17.698], [12.754, 3.599, 21.584], [12.746, 3.575, 19.161], [12.741, 5.988, 22.762], [12.721, 5.884, 17.844], [10.698, 7.123, 21.478], [10.68, 7.094, 19.053], [10.712, 9.507, 22.658], [10.694, 9.421, 17.748], [8.671, 10.648, 21.383], [8.654, 10.632, 18.954], [8.706, 13.004, 22.613], [8.701, 12.987, 17.686], [6.672, 14.17, 21.354], [6.667, 14.175, 18.924], [6.706, 16.49, 22.654], [6.716, 16.55, 17.693], [12.755, 10.648, 21.382], [12.746, 10.631, 18.953], [12.776, 12.995, 22.63], [12.773, 12.966, 17.658], [10.753, 14.157, 21.358], [10.754, 14.156, 18.93], [10.777, 16.484, 22.649], [10.795, 16.529, 17.708], [8.745, 17.67, 21.411], [8.756, 17.685, 18.984], [8.759, 19.986, 22.73], [8.786, 20.08, 17.814], [6.72, 21.188, 21.514], [6.733, 21.212, 19.088], [6.715, 23.511, 22.825], [6.736, 23.6, 17.916], [12.809, 17.686, 21.412], [12.82, 17.708, 18.983], [12.821, 19.986, 22.753], [12.836, 20.085, 17.771], [10.799, 21.197, 21.519], [10.82, 21.224, 19.093], [10.783, 23.506, 22.853], [10.796, 23.584, 17.871], [8.759, 24.711, 21.612], [8.778, 24.726, 19.188], [8.726, 27.049, 22.898], [8.73, 27.062, 17.932], [12.8, 24.714, 21.604], [12.808, 24.732, 19.179], [12.78, 27.059, 22.878], [12.784, 27.092, 17.958], [6.702, 3.33, 14.067], [3.361, 1.647, 14.074], [-0.004, 0.013, 14.084], [5.278, 6.64, 14.058], [1.933, 4.966, 14.093], [7.176, 11.596, 14.09], [3.844, 9.946, 14.066], [0.494, 8.284, 14.1], [5.733, 14.901, 14.083], [2.395, 13.252, 14.08], [7.627, 19.868, 14.062], [4.292, 18.208, 14.092], [0.942, 16.56, 14.079], [6.2, 23.176, 14.051], [2.853, 21.523, 14.103], [4.78, 26.487, 14.056], [1.421, 24.845, 14.1], [4.31, 4.142, 12.686], [0.964, 2.488, 12.691], [5.742, 0.829, 12.683], [2.876, 7.455, 12.691], [7.666, 5.803, 12.689], [4.787, 12.422, 12.687], [1.438, 10.768, 12.694], [6.231, 9.114, 12.686], [3.343, 15.731, 12.692], [-0.002, 14.079, 12.692], [5.241, 20.698, 12.686], [1.906, 19.042, 12.694], [6.681, 17.388, 12.687], [3.809, 24.01, 12.688], [0.474, 22.356, 12.691], [2.386, 27.326, 12.691], [7.172, 25.671, 12.686], [5.023, 2.485, 10.548], [1.675, 0.829, 10.55], [6.454, 27.327, 10.548], [3.59, 5.798, 10.549], [0.244, 4.142, 10.55], [5.502, 10.766, 10.548], [2.155, 9.11, 10.551], [6.938, 7.454, 10.549], [4.064, 14.078, 10.55], [0.719, 12.422, 10.551], [5.971, 19.045, 10.548], [2.626, 17.389, 10.551], [7.408, 15.733, 10.55], [4.537, 22.357, 10.548], [1.191, 20.701, 10.551], [3.105, 25.67, 10.55], [7.886, 24.013, 10.549], [5.983, 4.972, 10.57], [2.634, 3.314, 10.57], [7.414, 1.659, 10.57], [4.548, 8.284, 10.57], [1.202, 6.628, 10.571], [6.456, 13.25, 10.57], [3.11, 11.594, 10.571], [7.895, 9.94, 10.57], [5.015, 16.559, 10.57], [1.672, 14.905, 10.572], [6.926, 21.527, 10.571], [3.578, 19.87, 10.57], [0.234, 18.216, 10.571], [5.494, 24.84, 10.57], [2.146, 23.184, 10.57], [4.064, 28.154, 10.57], [0.716, 26.499, 10.57], [6.693, 3.312, 8.43], [3.347, 1.656, 8.43], [0.0, 0.0, 8.43], [5.259, 6.625, 8.43], [1.912, 4.969, 8.43], [7.172, 11.593, 8.43], [3.825, 9.937, 8.43], [0.478, 8.281, 8.43], [5.737, 14.906, 8.43], [2.39, 13.25, 8.43], [7.65, 19.874, 8.43], [4.303, 18.218, 8.43], [0.956, 16.562, 8.43], [6.215, 23.187, 8.43], [2.869, 21.53, 8.43], [4.781, 26.499, 8.43], [1.434, 24.843, 8.43], [4.303, 4.14, 7.039], [0.956, 2.484, 7.039], [5.737, 0.828, 7.039], [2.869, 7.453, 7.039], [7.65, 5.797, 7.039], [4.781, 12.421, 7.039], [1.434, 10.765, 7.039], [6.215, 9.109, 7.039], [3.347, 15.734, 7.039], [0.0, 14.078, 7.039], [5.259, 20.702, 7.039], [1.912, 19.046, 7.039], [6.693, 17.39, 7.039], [3.825, 24.015, 7.039], [0.478, 22.358, 7.039], [2.39, 27.327, 7.039], [7.172, 25.671, 7.039]]}}], "run_times": ["starting structure from the learned potential PET-MAD (166 atoms): 80 s on 16 vCPUs (AMD EPYC).", "r²SCAN+rVV10 relaxation in our DFT code (166 atoms): 2,180 s on 60 vCPUs (AMD EPYC).", "r²SCAN+rVV10 single point in our DFT code (166 atoms): 553 s on 60 vCPUs (AMD EPYC).", "r²SCAN+rVV10 single points on the whole and its two parts in our DFT code (166 atoms): 287 s on 60 vCPUs (AMD EPYC)."]}